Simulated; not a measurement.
{"material": "P4₂/n Zr₃Ge(100) on P6₃/mmc C(0001)", "family": "joints between two conductors", "design": {"substrate": "C P6_3/mmc", "film": "Zr3Ge", "fit": 1}, "method": "One abrupt interface between two stoichiometric slabs in vacuum, at 0 K, with the film strained to the substrate. Indices are on the axes of each space group's standard setting. Each crystal was relaxed beforehand in r²SCAN+rVV10 in VASP. The learned potential PET-MAD ranked its faces and endings, and with D3 chose the arrangement, and but for magnetic metals and some other magnets set the film's thinning and inner displacements and each slab's far face, which DFT holds as they are. r²SCAN+rVV10 in our DFT code (PAW, 480 eV, dipole correction) relaxed up to 6 Å on each side of the interface, and the same atoms of each slab alone, for up to three pairs of endings. The values are those of the pair with the highest work of separation less the cost of its two cuts, which is the potential's less what the bare slabs gain in DFT.", "check_against_measurements": {"summary": "The works were compared with published values for 30 pairs. The 6 pairs of solid elements, whose values rest on estimated surface energies, were 0.27 J/m² off (root mean square), but the 24 of a metal on a carbide, nitride or boride, mostly measured as liquid drops and then raised by 28% (the median by which the solid metals' calculated surface energies exceed their liquids' measured surface tensions), were 1.3 J/m² too high on average, and their differences hardly beat predicting none (1.15 against 1.26 J/m²). The work functions of 41 faces, nearly all of elements, were 0.31 eV off, and 0.11 eV too low on average. Works between other compounds, and the distance, are unchecked. About a fifth of the library was added after this comparison: most of its magnets, ordered alloys and semimetals, every crystal of over 24 atoms, and those with Pr, Nd or a noble gas.", "properties": {"work of separation": {"bar": "missed, with an error in a change of 1.18 J/m², against a bar of 0.45 and 1.44 for predicting no change", "least_change_taken_as_resolved": "1.45 J/m²"}, "contact potential": {"bar": "missed, with an error in a change of 0.41 eV, against a bar of 0.30 and 0.82 for predicting no change", "least_change_taken_as_resolved": "0.45 eV"}}}, "warnings": ["Only those faces of Zr₃Ge that have small cells were tried, so it may have one of lower energy.", "Nothing tests how far the two crystals would react in time, or whether this interface could be grown. Other faces, endings or oxygen contents can give very different values."], "caution": "Some of these results are doubtful; see the notes after them.", "substrate": {"formula": "C", "space_group": "P6_3/mmc", "lattice_lengths_A": [2.456, 2.456, 6.64], "face": "(0001)", "cells_in_the_ending": 1, "outer_planes_before_relaxing": "C₂, C₂ at 3.3 Å", "bare_work_function_eV": 4.29}, "film": {"formula": "Zr3Ge", "space_group": "P4_2/n", "lattice_lengths_A": [11.079, 11.079, 5.46], "face": "(100)", "cells_in_the_ending": 1, "outer_planes_before_relaxing": "Zr₂, Zr at 0.6 Å, ZrGe at 1.2 Å, Zr at 1.5 Å", "on_the_relaxed_bare_face": "each element's outermost atom lies at a depth of 0.0 Å for Zr and 1.0 Å for Ge", "note": "The lattice lengths are the unstrained crystal's, and the bare levels the strained film's.", "bare_work_function_eV": 3.41}, "fit": "2 cells of Zr₃Ge(100) on 23 of C(0001), with [001] along [17-80], in 120.1 Å² and 280 atoms; the film is strained by +3.9% and −4.4% in the plane and +0.3% along its normal", "values": {"work_of_separation_J_per_m2": 1.33, "shortest_distance_across_A": 2.33, "contact_potential_eV": -0.88}, "standard_errors": {"contact_potential_eV": 0.23}, "definitions": {"work_of_separation_J_per_m2": "The energy to part the interface into two relaxed slabs, with the film still strained.", "shortest_distance_across_A": "The shortest distance between an atom of the substrate and one of the film.", "contact_potential_eV": "The film's work function less the substrate's, on the bare faces that join.", "standard_errors": "Rough allowances for tied endings, a field in a slab, charge in r²SCAN's bands or a semimetal's gap on the k-mesh. They aren't statistical, and leave out the method's own error."}, "search": ["the learned potential PET-MAD, with D3's dispersion, relaxed 48 placings of 3 pairs of endings, and has a work of separation of 0.96 J/m² for this one", "C ends, before relaxing and in one cell of its face, in C₂, C₂ at 3.3 Å", "Zr₃Ge ends, before relaxing and in one cell of its face, in Zr₂, Zr at 0.6 Å, ZrGe at 1.2 Å, Zr at 1.5 Å"], "other_endings": ["in the same DFT with Zr₃Ge ending in ZrGe, Zr₂ at 0.7 Å, Zr at 1.3 Å, ZrGe at 1.8 Å, which ranks 0.16 J/m² behind: contact potential −0.71 eV and work of separation 1.11 J/m², with a bare work function of 3.58 eV for Zr₃Ge and Zr–C nearest across (its joined cell's furthest atom, of Ge, moved 1.09 Å)", "in the same DFT with Zr₃Ge ending in ZrGe, ZrGe at 0.8 Å, Zr₂ at 1.5 Å, Zr at 2.0 Å, which ranks 0.64 J/m² behind: contact potential −0.43 eV and work of separation 0.70 J/m², with a bare work function of 3.86 eV for Zr₃Ge and Zr–C nearest across (its joined cell's furthest atom, of Ge, moved 1.81 Å; less sure, for a rearranged joined cell)"], "bonding": "shortest distance across 2.33 Å (Zr–C, the film's atom first); contacts within 1.17 times their covalent radii and 0.7 Å of both atoms' shortest: Zr–C 36.6 per nm² at 2.33–2.87 Å", "structure": {"cell_A": [[-9.824, -4.254, 0.0], [3.684, -10.635, 0.0], [0.0, 0.0, 43.2]], "symbols": "C C C C C C C C C C C C C C C C C C C C C C C C C C C C C C C C C C C C C C C C C C C C C C C C C C C C C C C C C C C C C C C C C C C C C C C C C C C C C C C C C C C C C C C C C C C C C C C C C C C C C C C C C C C C C C C C C C C C C C C C C C C C C C C C C C C C C C C C C C C C C C C C C C C C C C C C C C C C C C C C C C C C C C C C C C C C C C C C C C C C C C C C Ge Zr Zr Ge Zr Zr Zr Zr Ge Zr Zr Ge Zr Zr Zr Zr Ge Zr Zr Ge Zr Zr Zr Zr Ge Zr Zr Ge Zr Zr Zr Zr Ge Zr Zr Ge Zr Zr Zr Zr Ge Zr Zr Ge Zr Zr Zr Zr Ge Zr Zr Ge Zr Zr Zr Zr Ge Zr Zr Ge Zr Zr Zr Zr Ge Zr Zr Ge Zr Zr Zr Zr Ge Zr Zr Ge Zr Zr Zr Zr Ge Zr Zr Ge Zr Zr Zr Zr Ge Zr Zr Ge Zr Zr Zr Zr", "substrate_atoms": 184, "positions_from_the_learned_potential_A": [[-4.93, -12.77, 7.53], [-4.93, -11.35, 7.53], [-4.92, -12.76, 11.03], [-3.69, -12.06, 11.03], [-4.89, -12.72, 14.46], [-4.89, -11.3, 14.47], [-4.88, -12.72, 17.76], [-3.65, -12.01, 17.58], [-6.16, -10.64, 7.53], [-6.16, -9.22, 7.53], [-6.15, -10.64, 11.03], [-4.92, -9.93, 11.03], [-6.11, -10.6, 14.49], [-6.12, -9.18, 14.48], [-6.11, -10.58, 17.66], [-4.89, -9.88, 17.79], [-7.39, -8.51, 7.53], [-7.39, -7.09, 7.53], [-7.37, -8.51, 11.03], [-6.15, -7.8, 11.03], [-7.35, -8.47, 14.49], [-7.35, -7.05, 14.48], [-7.33, -8.45, 17.8], [-6.12, -7.75, 17.74], [-8.62, -6.39, 7.53], [-8.62, -4.97, 7.53], [-8.6, -6.38, 11.03], [-7.37, -5.67, 11.03], [-8.58, -6.34, 14.48], [-8.58, -4.92, 14.47], [-8.56, -6.34, 17.74], [-7.33, -5.63, 17.65], [-2.48, -12.77, 7.53], [-2.48, -11.35, 7.53], [-2.46, -12.76, 11.03], [-1.23, -12.06, 11.03], [-2.44, -12.72, 14.47], [-2.44, -11.3, 14.49], [-2.43, -12.73, 17.72], [-1.21, -12.03, 18.01], [-3.7, -10.64, 7.53], [-3.7, -9.22, 7.53], [-3.69, -10.64, 11.03], [-2.46, -9.93, 11.03], [-3.66, -10.59, 14.48], [-3.66, -9.18, 14.5], [-3.66, -10.59, 17.68], [-2.43, -9.88, 17.87], [-4.93, -8.51, 7.53], [-4.93, -7.09, 7.53], [-4.92, -8.51, 11.03], [-3.69, -7.8, 11.03], [-4.89, -8.47, 14.49], [-4.89, -7.05, 14.5], [-4.89, -8.46, 17.85], [-3.67, -7.76, 17.94], [-6.16, -6.39, 7.53], [-6.16, -4.97, 7.53], [-6.15, -6.38, 11.03], [-4.92, -5.67, 11.03], [-6.12, -6.34, 14.46], [-6.12, -4.92, 14.47], [-6.12, -6.34, 17.68], [-4.89, -5.63, 17.75], [-7.39, -4.26, 7.53], [-3.7, -13.48, 7.53], [-7.37, -4.26, 11.03], [-6.15, -3.55, 11.03], [-7.35, -4.21, 14.46], [-3.67, -13.43, 14.45], [-7.33, -4.22, 17.67], [-6.12, -3.51, 17.7], [-1.25, -10.64, 7.53], [-1.25, -9.22, 7.53], [-1.23, -10.64, 11.03], [-0.01, -9.93, 11.03], [-1.21, -10.59, 14.52], [-1.21, -9.18, 14.54], [-1.21, -10.59, 18.06], [0.04, -9.87, 18.0], [-2.48, -8.51, 7.53], [-2.48, -7.09, 7.53], [-2.46, -8.51, 11.03], [-1.23, -7.8, 11.03], [-2.44, -8.46, 14.53], [-2.43, -7.05, 14.54], [-2.44, -8.44, 17.91], [-1.21, -7.74, 17.98], [-3.7, -6.39, 7.53], [-3.7, -4.97, 7.53], [-3.69, -6.38, 11.03], [-2.46, -5.67, 11.03], [-3.66, -6.34, 14.52], [-3.66, -4.92, 14.51], [-3.67, -6.34, 17.93], [-2.44, -5.62, 18.04], [-4.93, -4.26, 7.53], [-4.93, -2.84, 7.53], [-4.92, -4.26, 11.03], [-3.69, -3.55, 11.03], [-4.89, -4.21, 14.48], [-4.89, -2.79, 14.49], [-4.89, -4.21, 17.77], [-3.65, -3.52, 17.97], [1.21, -10.64, 7.53], [1.21, -9.22, 7.53], [1.22, -10.64, 11.03], [2.45, -9.93, 11.03], [1.25, -10.59, 14.53], [1.25, -9.18, 14.52], [1.27, -10.6, 17.9], [2.49, -9.89, 17.71], [-0.02, -8.51, 7.53], [-0.02, -7.09, 7.53], [-0.01, -8.51, 11.03], [1.22, -7.8, 11.03], [0.02, -8.47, 14.54], [0.02, -7.05, 14.55], [0.04, -8.45, 17.96], [1.28, -7.75, 17.93], [-1.25, -6.39, 7.53], [-1.25, -4.97, 7.53], [-1.23, -6.38, 11.03], [-0.01, -5.67, 11.03], [-1.2, -6.34, 14.56], [-1.21, -4.92, 14.55], [-1.2, -6.33, 18.14], [0.04, -5.63, 18.18], [-2.48, -4.26, 7.53], [-2.48, -2.84, 7.53], [-2.46, -4.26, 11.03], [-1.23, -3.55, 11.03], [-2.43, -4.21, 14.53], [-2.44, -2.8, 14.53], [-2.43, -4.22, 18.02], [-1.19, -3.5, 18.04], [-3.7, -2.13, 7.53], [-0.02, -11.35, 7.53], [-3.69, -2.13, 11.03], [-2.46, -1.42, 11.03], [-3.67, -2.08, 14.52], [0.02, -11.3, 14.54], [-3.64, -2.09, 18.04], [-2.42, -1.38, 18.06], [2.44, -8.51, 7.53], [2.44, -7.09, 7.53], [2.45, -8.51, 11.03], [-6.15, -12.06, 11.03], [2.48, -8.47, 14.5], [-7.34, -11.31, 14.5], [2.48, -8.46, 17.7], [-6.11, -12.01, 17.74], [1.21, -6.39, 7.53], [1.21, -4.97, 7.53], [1.22, -6.38, 11.03], [-7.37, -9.93, 11.03], [1.25, -6.35, 14.53], [1.25, -4.93, 14.52], [1.29, -6.33, 18.11], [-7.33, -9.86, 17.84], [-0.02, -4.26, 7.53], [-0.02, -2.84, 7.53], [-0.01, -4.26, 11.03], [1.22, -3.55, 11.03], [0.02, -4.21, 14.53], [0.02, -2.8, 14.52], [0.04, -4.2, 18.06], [-8.56, -7.76, 17.86], [-1.25, -2.13, 7.53], [-1.25, -0.71, 7.53], [-1.23, -2.13, 11.03], [-0.01, -1.42, 11.03], [-1.21, -2.1, 14.52], [-1.21, -0.68, 14.51], [-1.19, -2.09, 18.0], [0.04, -1.37, 17.87], [3.66, -10.64, 7.53], [-6.16, -13.48, 7.53], [3.68, -10.64, 11.03], [-4.92, -14.18, 11.03], [-6.12, -14.85, 14.47], [-6.12, -13.44, 14.47], [-6.1, -14.83, 17.85], [-4.87, -14.14, 17.78], [-1.63, -12.55, 35.67], [0.54, -10.8, 35.5], [-0.59, -7.82, 34.9], [-3.37, -8.21, 34.82], [-3.52, -3.42, 34.3], [-0.37, -4.3, 33.97], [-2.28, -10.56, 33.91], [-1.44, -1.15, 33.28], [0.28, -9.64, 33.04], [-2.44, -6.34, 32.91], [-4.31, -8.94, 32.14], [-2.13, -3.54, 31.97], [-0.41, -12.04, 31.77], [-4.5, -4.71, 31.26], [-1.38, -8.84, 30.92], [-3.19, -11.91, 30.64], [-3.38, -7.07, 30.21], [-1.22, -5.33, 30.04], [-2.19, -2.37, 29.44], [-4.87, -2.72, 29.29], [-3.9, -9.63, 28.83], [-0.8, -10.59, 28.56], [-4.34, -5.28, 28.18], [-2.01, -7.42, 27.74], [-1.85, -4.43, 27.46], [-3.0, -12.73, 27.33], [-3.74, -2.52, 26.6], [0.03, -8.7, 26.46], [0.19, -5.71, 26.19], [-2.4, -9.98, 25.74], [-1.04, -2.55, 25.36], [-2.83, -5.63, 25.09], [-1.86, -12.56, 24.61], [0.39, -10.8, 24.54], [-0.61, -7.81, 23.85], [-3.39, -8.21, 23.71], [-3.55, -3.37, 23.3], [-0.43, -4.23, 23.14], [-2.25, -10.53, 22.65], [-1.32, -1.13, 22.14], [0.31, -9.77, 22.06], [-2.44, -6.34, 21.93], [-4.43, -8.54, 20.95], [-2.02, -3.64, 21.03], [-0.17, -12.12, 20.5], [-4.26, -4.94, 20.08], [-1.36, -8.87, 20.09], [-2.99, -11.49, 19.79], [3.28, -10.42, 35.67], [-4.37, -12.93, 35.5], [-5.5, -9.95, 34.9], [1.54, -6.08, 34.82], [-8.43, -5.55, 34.3], [-5.29, -6.43, 33.97], [2.63, -8.43, 33.91], [-6.35, -3.27, 33.28], [-4.63, -11.76, 33.04], [-7.35, -8.47, 32.91], [0.6, -6.81, 32.14], [-7.04, -5.66, 31.97], [-5.32, -14.16, 31.77], [0.41, -2.59, 31.26], [-6.29, -10.96, 30.92], [1.72, -9.79, 30.64], [1.54, -4.94, 30.21], [-6.14, -7.46, 30.04], [-7.1, -4.5, 29.44], [0.04, -0.59, 29.29], [1.01, -7.5, 28.83], [-5.71, -12.71, 28.56], [0.57, -3.16, 28.18], [-6.93, -9.55, 27.74], [-6.76, -6.56, 27.46], [1.92, -10.61, 27.33], [-8.65, -4.65, 26.6], [-4.89, -10.83, 26.46], [-4.72, -7.84, 26.19], [2.51, -7.85, 25.74], [-5.95, -4.68, 25.36], [-7.75, -7.76, 25.09], [3.07, -10.41, 24.62], [-4.54, -12.89, 24.44], [-5.53, -9.93, 23.85], [1.54, -6.06, 23.67], [-8.42, -5.43, 23.27], [-5.35, -6.38, 23.02], [2.66, -8.39, 22.61], [-6.27, -3.25, 22.04], [-4.62, -11.74, 21.9], [-7.41, -8.38, 21.84], [0.44, -6.16, 20.77], [-7.0, -5.71, 20.86], [-5.17, -14.14, 20.46], [0.36, -2.63, 20.03], [-6.47, -10.89, 20.0], [1.68, -9.28, 19.86]], "relaxed_positions_A": [[-4.93, -12.77, 7.53], [-4.93, -11.35, 7.53], [-4.92, -12.76, 11.03], [-3.69, -12.06, 11.03], [-4.89, -12.74, 14.33], [-4.9, -11.32, 14.35], [-4.9, -12.73, 17.61], [-3.69, -12.01, 17.44], [-6.16, -10.64, 7.53], [-6.16, -9.22, 7.53], [-6.15, -10.64, 11.03], [-4.92, -9.93, 11.03], [-6.13, -10.61, 14.37], [-6.12, -9.19, 14.39], [-6.15, -10.59, 17.64], [-4.93, -9.9, 17.79], [-7.39, -8.51, 7.53], [-7.39, -7.09, 7.53], [-7.37, -8.51, 11.03], [-6.15, -7.8, 11.03], [-7.35, -8.49, 14.4], [-7.35, -7.07, 14.37], [-7.37, -8.46, 17.8], [-6.16, -7.75, 17.75], [-8.62, -6.39, 7.53], [-8.62, -4.97, 7.53], [-8.6, -6.38, 11.03], [-7.37, -5.67, 11.03], [-8.58, -6.36, 14.37], [-8.58, -4.94, 14.33], [-8.6, -6.35, 17.6], [-7.36, -5.65, 17.49], [-2.48, -12.77, 7.53], [-2.48, -11.35, 7.53], [-2.46, -12.76, 11.03], [-1.23, -12.06, 11.03], [-2.44, -12.74, 14.34], [-2.44, -11.32, 14.35], [-2.46, -12.73, 17.52], [-1.24, -12.03, 17.78], [-3.7, -10.64, 7.53], [-3.7, -9.22, 7.53], [-3.69, -10.64, 11.03], [-2.46, -9.93, 11.03], [-3.67, -10.61, 14.36], [-3.67, -9.19, 14.4], [-3.7, -10.6, 17.59], [-2.48, -9.88, 17.74], [-4.93, -8.51, 7.53], [-4.93, -7.09, 7.53], [-4.92, -8.51, 11.03], [-3.69, -7.8, 11.03], [-4.9, -8.48, 14.4], [-4.9, -7.06, 14.4], [-4.94, -8.47, 17.91], [-3.72, -7.76, 17.98], [-6.16, -6.39, 7.53], [-6.16, -4.97, 7.53], [-6.15, -6.38, 11.03], [-4.92, -5.67, 11.03], [-6.12, -6.36, 14.37], [-6.12, -4.94, 14.34], [-6.15, -6.35, 17.6], [-4.92, -5.64, 17.68], [-7.39, -4.26, 7.53], [-3.7, -13.48, 7.53], [-7.37, -4.26, 11.03], [-6.15, -3.55, 11.03], [-7.35, -4.23, 14.32], [-3.67, -13.45, 14.32], [-7.36, -4.24, 17.49], [-6.15, -3.52, 17.52], [-1.25, -10.64, 7.53], [-1.25, -9.22, 7.53], [-1.23, -10.64, 11.03], [-0.01, -9.93, 11.03], [-1.21, -10.61, 14.38], [-1.21, -9.19, 14.4], [-1.25, -10.59, 17.79], [-0.01, -9.88, 17.76], [-2.48, -8.51, 7.53], [-2.48, -7.09, 7.53], [-2.46, -8.51, 11.03], [-1.23, -7.8, 11.03], [-2.44, -8.48, 14.42], [-2.44, -7.06, 14.44], [-2.48, -8.45, 17.87], [-1.25, -7.75, 17.88], [-3.7, -6.39, 7.53], [-3.7, -4.97, 7.53], [-3.69, -6.38, 11.03], [-2.46, -5.67, 11.03], [-3.67, -6.35, 14.42], [-3.67, -4.94, 14.41], [-3.72, -6.34, 17.95], [-2.48, -5.63, 18.05], [-4.93, -4.26, 7.53], [-4.93, -2.84, 7.53], [-4.92, -4.26, 11.03], [-3.69, -3.55, 11.03], [-4.9, -4.23, 14.37], [-4.9, -2.81, 14.36], [-4.92, -4.22, 17.64], [-3.69, -3.52, 17.84], [1.21, -10.64, 7.53], [1.21, -9.22, 7.53], [1.22, -10.64, 11.03], [2.45, -9.93, 11.03], [1.25, -10.61, 14.37], [1.24, -9.19, 14.37], [1.22, -10.6, 17.67], [2.44, -9.89, 17.5], [-0.02, -8.51, 7.53], [-0.02, -7.09, 7.53], [-0.01, -8.51, 11.03], [1.22, -7.8, 11.03], [0.02, -8.48, 14.41], [0.02, -7.07, 14.43], [-0.01, -8.46, 17.76], [1.23, -7.76, 17.72], [-1.25, -6.39, 7.53], [-1.25, -4.97, 7.53], [-1.23, -6.38, 11.03], [-0.01, -5.67, 11.03], [-1.21, -6.36, 14.45], [-1.21, -4.94, 14.45], [-1.24, -6.35, 18.16], [0.0, -5.64, 18.16], [-2.48, -4.26, 7.53], [-2.48, -2.84, 7.53], [-2.46, -4.26, 11.03], [-1.23, -3.55, 11.03], [-2.44, -4.23, 14.43], [-2.44, -2.81, 14.41], [-2.47, -4.23, 17.95], [-1.22, -3.51, 17.95], [-3.7, -2.13, 7.53], [-0.02, -11.35, 7.53], [-3.69, -2.13, 11.03], [-2.46, -1.42, 11.03], [-3.67, -2.1, 14.39], [0.02, -11.32, 14.38], [-3.69, -2.09, 17.85], [-2.47, -1.38, 17.86], [2.44, -8.51, 7.53], [2.44, -7.09, 7.53], [2.45, -8.51, 11.03], [-6.15, -12.06, 11.03], [2.47, -8.49, 14.36], [-7.35, -11.32, 14.38], [2.44, -8.46, 17.51], [-6.15, -12.01, 17.63], [1.21, -6.39, 7.53], [1.21, -4.97, 7.53], [1.22, -6.38, 11.03], [-7.37, -9.93, 11.03], [1.25, -6.36, 14.42], [1.25, -4.94, 14.42], [1.24, -6.35, 18.0], [-7.37, -9.88, 17.84], [-0.02, -4.26, 7.53], [-0.02, -2.84, 7.53], [-0.01, -4.26, 11.03], [1.22, -3.55, 11.03], [0.01, -4.23, 14.43], [0.02, -2.82, 14.39], [-0.0, -4.22, 18.0], [-8.6, -7.76, 17.8], [-1.25, -2.13, 7.53], [-1.25, -0.71, 7.53], [-1.23, -2.13, 11.03], [-0.01, -1.42, 11.03], [-1.21, -2.11, 14.4], [-1.21, -0.69, 14.37], [-1.22, -2.09, 17.83], [0.0, -1.38, 17.67], [3.66, -10.64, 7.53], [-6.16, -13.48, 7.53], [3.68, -10.64, 11.03], [-4.92, -14.18, 11.03], [-6.12, -14.87, 14.35], [-6.12, -13.45, 14.34], [-6.14, -14.84, 17.65], [-4.9, -14.15, 17.58], [-1.58, -12.51, 35.56], [0.59, -10.76, 35.39], [-0.54, -7.78, 34.79], [-3.32, -8.17, 34.71], [-3.47, -3.39, 34.19], [-0.32, -4.26, 33.86], [-2.23, -10.52, 33.79], [-1.39, -1.11, 33.16], [0.34, -9.6, 32.93], [-2.39, -6.3, 32.79], [-4.26, -8.9, 32.03], [-2.08, -3.5, 31.86], [-0.35, -12.0, 31.66], [-4.45, -4.68, 31.14], [-1.32, -8.8, 30.81], [-3.14, -11.88, 30.52], [-3.32, -7.03, 30.1], [-1.17, -5.3, 29.93], [-2.14, -2.33, 29.32], [-4.82, -2.68, 29.17], [-3.85, -9.59, 28.72], [-0.74, -10.55, 28.45], [-4.29, -5.25, 28.07], [-1.96, -7.38, 27.63], [-1.8, -4.4, 27.35], [-2.94, -12.7, 27.22], [-3.68, -2.48, 26.48], [0.08, -8.67, 26.35], [0.25, -5.68, 26.07], [-2.35, -9.94, 25.63], [-0.98, -2.52, 25.24], [-2.78, -5.6, 24.98], [-1.82, -12.51, 24.53], [0.44, -10.76, 24.44], [-0.59, -7.75, 23.73], [-3.34, -8.21, 23.56], [-3.52, -3.29, 23.19], [-0.41, -4.32, 22.98], [-2.14, -10.54, 22.53], [-1.31, -1.12, 22.15], [0.4, -9.67, 21.94], [-2.43, -6.32, 21.75], [-4.29, -8.59, 20.68], [-2.02, -3.63, 20.94], [-0.04, -12.14, 20.37], [-4.32, -4.78, 19.92], [-1.3, -8.95, 19.94], [-2.93, -11.55, 19.65], [3.33, -10.39, 35.56], [-4.32, -12.89, 35.39], [-5.45, -9.91, 34.79], [1.59, -6.04, 34.71], [-8.38, -5.51, 34.19], [-5.23, -6.39, 33.86], [2.69, -8.4, 33.79], [-6.3, -3.24, 33.16], [-4.57, -11.73, 32.93], [-7.3, -8.43, 32.79], [0.65, -6.77, 32.03], [-6.99, -5.63, 31.86], [-5.27, -14.13, 31.66], [0.46, -2.55, 31.14], [-6.23, -10.93, 30.81], [1.78, -9.75, 30.52], [1.59, -4.91, 30.1], [-6.08, -7.42, 29.93], [-7.05, -4.46, 29.32], [0.1, -0.55, 29.17], [1.06, -7.46, 28.72], [-5.65, -12.68, 28.45], [0.63, -3.12, 28.07], [-6.87, -9.51, 27.63], [-6.71, -6.52, 27.35], [1.97, -10.57, 27.22], [-8.6, -4.61, 26.48], [-4.83, -10.79, 26.35], [-4.67, -7.8, 26.07], [2.57, -7.81, 25.63], [-5.9, -4.64, 25.24], [-7.69, -7.72, 24.98], [3.12, -10.36, 24.53], [-4.49, -12.86, 24.39], [-5.5, -9.87, 23.73], [1.6, -6.08, 23.53], [-8.4, -5.39, 23.16], [-5.39, -6.44, 22.88], [2.78, -8.39, 22.48], [-6.24, -3.24, 22.01], [-4.51, -11.7, 21.84], [-7.37, -8.33, 21.66], [0.5, -6.34, 20.74], [-7.06, -5.6, 20.73], [-5.09, -13.98, 20.14], [0.22, -2.49, 19.86], [-6.34, -10.92, 19.95], [1.75, -9.3, 19.68]], "largest_force_eV_per_A": 0.196}, "notes_on_the_results": {"warnings": ["C has few states at its Fermi level, which its faces, strain or doping can therefore move, and it's calculated without spin–orbit coupling. On this k-mesh its slab shows a gap of 0.47 eV, within which that level is unsure, and the standard errors allow half of it."]}, "run_times": ["structure search with the learned potential PET-MAD and D3 (280 atoms): 1,605 s on 16 vCPUs (AMD EPYC).", "r²SCAN+rVV10 relaxation of a slab in our DFT code, 7 runs (96 to 280 atoms): 152 to 2,741 s each on 16 vCPUs (AMD EPYC, Intel Xeon).", "r²SCAN+rVV10 single point of a slab in our DFT code, 3 runs (280 atoms): 340 to 515 s each on 60 vCPUs (AMD EPYC).", "r²SCAN+rVV10 single point of a slab in our DFT code, 4 runs (96 to 184 atoms): 107 to 262 s each on 16 vCPUs (AMD EPYC, Intel Xeon)."]}